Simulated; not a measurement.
{"formula": "Cu3VTe3S", "space_group": "R3m", "property": "point defect", "of": {"defect": "S vacancy"}, "method": {"name": "HSE06 supercell at one k-point, with the atoms held where r²SCAN left them after a search in PBEsol, and corrected for its size", "program": "VASP 6.6.1, with our DFT code for the band gap and the permittivities, and pydefect 0.10.1 for the correction", "known_error": "Seven anion vacancies' levels were 0.5 eV from measured ones on average."}, "notes": ["Charges from +2 to 0 were calculated, in a supercell of 48 atoms whose images lie 9.9 Å apart. There, at one mean-value k-point, away from Γ, VASP relaxed seven defect structures with PBEsol, and then, with r²SCAN, the best at each charge that the defect held. A relaxation stops, often at its first step in the second functional, once it is predicted to gain under 4 meV more in the first or 8 meV in the second, and that gain is counted. One that runs out of steps may have up to 50 meV left. The size correction (after Kumagai and Oba) uses a static permittivity of 9.6 to 10.3 by axis.", "The remaining notes are on the crystal's structure and ground state.", "r²SCAN puts Cu's and Ag's filled d levels too high, so such a compound's gap is typically 0.6 to 1.1 eV too narrow, and can close."], "caution": "Some of these results are doubtful; see the notes after them.", "structure": {"cell": {"a": 8.055, "c": 10.308}, "sites": [["Cu", "9b", 0.1599, 0.8401, 0], ["V", "3a", 0, 0, 0.1677], ["Te", "9b", 0.1727, 0.8273, 0.2496], ["S", "3a", 0, 0, 0.9538]], "relaxed_in": "r²SCAN", "starting_structure": "a calculated one, made by putting other elements into a structure from the Materials Project or the Crystallography Open Database and relaxing it with the learned potential PET-OMat"}, "values": {"host_band_gap_eV": 1.05}, "ground_state": {"method": "r²SCAN", "program": "our DFT code", "energy_above_hull_meV_per_atom": 3, "magnetic_order": "none"}, "notes_on_the_results": {"notes": ["VASP then ran HSE06 on two of the defect's structures and on the perfect cell, with the atoms held. Those are the states that were stable in r²SCAN or might become so, and the hybrid hasn't tested any other charge. The valence-band top is the perfect cell's highest level, moved by r²SCAN's step from its k-point to the true top, and the gap of 1.0 eV is HSE06's by our DFT code. These values leave out spin–orbit coupling, which narrows the ground state's gap by 0.04 eV.", "The study in r²SCAN has these doubts. A separate search, for the crystal's doping limits, found this defect lower, with a formation energy at the valence-band top of 3.72 eV at a charge of −1. So which charges are stable isn't settled, nor is any level or energy that this undercuts. The hybrid ran only on its structures, so a level beside a charge of −1 isn't settled here either.", "As the Fermi level rises through the gap, the defect's charge seems to go from +1 to 0. (+1/0) lies 0.73 eV above the valence-band top and 0.31 eV below the conduction-band bottom. No negative state was found to be stable in the gap.", "Counting from the valence-band top, the study from r²SCAN's energies, in the same gap, has (+1/0) at 0.48 eV.", "At a charge of +1, with one unpaired electron and 64% of the atoms' spin on one V, its nearest V (at first 2.20 Å away) moves about 0.15 Å outwards, and its 3 nearest Cu (at first 2.28 Å away) move about 0.45 Å outwards. At a charge of 0, its nearest V (at first 2.20 Å away) moves about 0.2 Å outwards, and its 3 nearest Cu (at first 2.28 Å away) move about 0.55 Å inwards.", "At a charge of 0, HSE06 leaves a force of 0.9 eV/Å, net of any in the perfect cell, on an atom, so that state might gain up to some tenths of an eV by relaxing.", "No run was made at a negative charge, since the search stops where PBEsol shows no level of the defect's own for more electrons, so such a state isn't ruled out."]}, "run_times": {"this_property": ["Our DFT code, HSE06 single point with band energies (8 atoms, 108 k-points, bands at 5 k-points): 1.9 min on 16 vCPUs (Intel Xeon).", "Our DFT code, HSE06 single point (8 atoms, 108 k-points): 52 s on 16 vCPUs (Intel Xeon).", "Our DFT code, r²SCAN single point with band energies (8 atoms, 108 k-points, bands at 4 k-points): 13 s on 4 vCPUs (Intel Xeon).", "Our DFT code, r²SCAN DFPT Γ-point phonons, permittivity and Born charges with their ground state (8 atoms, 112 k-points, 250-point k-mesh for the density and further k-points of its own for the field's response): 66 s on 16 vCPUs (AMD EPYC).", "pydefect, finite-size charge corrections, 8 runs: 2 to 3 s each on 4 vCPUs, summing to 20 s.", "Its runs, timed or not, include those on the perfect crystal, and the semilocal search for the defect's structures."]}}